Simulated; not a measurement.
{"formula": "Bi6SnSe10", "space_group": "R-3m", "property": "effective masses", "method": {"name": "r²SCAN+rVV10 without spin–orbit coupling or phonons, as the bare bands' conductivity masses, averaged over each edge's carriers at 300 K", "program": "The DFT code and BoltzTraP2 26.3.1", "known_error": "In our tests on two lead chalcogenides, of whose gaps spin–orbit coupling takes much, masses without it were about four times the measured ones or more."}, "notes": ["A carrier's mass is the harmonic mean over directions.", "The distance to the next band is the least at one k-point, among the states within 0.1 eV of the edge.", "A density-of-states mass gives the effective density of states at 300 K, and can lie under the conductivity mass where a band isn't parabolic.", "Coordinates of k are in the reciprocal axes of the conventional cell.", "The remaining notes are on the crystal's structure and ground state.", "Without spin–orbit coupling, the gap in r²SCAN+rVV10 of a compound of Pb, Bi or Po can be far wider than the real one, as it is in PbTe and Bi₂Te₃.", "With spin–orbit coupling a gap in r²SCAN+rVV10 is usually too narrow, so it needn't be nearer the real one than the gap without."], "caution": "Some of these results are doubtful; see the notes after them.", "values": {"electron_mass_mₑ": 0.21, "electron_masses_by_direction_mₑ": {"in the ab plane": 0.15, "along c": 1.8}, "electron_density_of_states_mass_mₑ": 0.23, "effective_density_of_conduction_states_at_300_K_per_cm3": 2.8e+18, "conduction_bottom_at": "zone-boundary point k = (0, 0, 1.5)", "distance_to_the_next_conduction_band_eV": 0.06, "hole_mass_mₑ": 1.2, "hole_masses_by_direction_mₑ": {"in the ab plane": 1.0, "along c": 2.4}, "hole_density_of_states_mass_mₑ": 0.73, "effective_density_of_valence_states_at_300_K_per_cm3": 1.6e+19, "valence_top_at": "zone-boundary point k = (0, 0, 1.5)", "distance_to_the_next_valence_band_eV": 0.07}, "structure": {"cell": {"a": 4.154, "c": 98.286}, "sites": [["Bi", "6c", 0, 0, 0.2359], ["Bi", "6c", 0, 0, 0.2956], ["Bi", "6c", 0, 0, 0.4701], ["Sn", "3a", 0, 0, 0], ["Se", "6c", 0, 0, 0.0534], ["Se", "6c", 0, 0, 0.1171], ["Se", "6c", 0, 0, 0.1808], ["Se", "6c", 0, 0, 0.3512], ["Se", "6c", 0, 0, 0.415]], "relaxed_in": "r²SCAN+rVV10", "starting_structure": "a guess, made by putting other elements into another crystal's structure, and relaxing or resizing it with learned potentials"}, "ground_state": {"method": "r²SCAN+rVV10", "program": "dft", "energy_above_hull_meV_per_atom": 4, "magnetic_order": "none"}, "notes_on_the_results": {"notes": ["Spin–orbit coupling, which is left out, takes much of HSE06's gap, so the real masses may be far from these, and even several times lighter.", "Spin–orbit coupling may invert these bands, which would make these masses false."]}, "run_times": {"this_property": ["r²SCAN+rVV10 single point with band energies, 6 runs (17 atoms, 64 k-points): from 10 s (bands at 14 k-points) to 81 s (bands at 320 k-points) on 16 vCPUs (AMD EPYC), summing to 3.6 min.", "BoltzTraP2, band interpolation and Boltzmann transport (17 atoms, 7 bands, 312 irreducible k-points): 6 s on 4 vCPUs (AMD EPYC).", "Together these used 58 vCPU-minutes."]}}